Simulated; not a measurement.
{"formula": "W2Fe", "space_group": "I4/mcm", "property": "electric field gradients and quadrupole couplings", "method": {"name": "r²SCAN", "program": "dft", "known_error": "In our tests on 74 crystals, 83 quadrupole couplings of various elements lay typically 10% from the measured ones, and within 25% four times in five, though small ones can be far off."}, "notes": ["The gradients are for atoms at rest. Vzz is the tensor's principal value of largest size.", "Spin–orbit coupling is left out, which can move the gradients at and beside W. In our tests it moved some heavy elements' by next to nothing, and Bi's in Bi₂Se₃ by over half.", "We haven't compared a gradient at W with measurement, so the known error doesn't cover it.", "The remaining notes are on the crystal's structure and ground state.", "r²SCAN puts the magnetic metals Cr, Fe and Co too low in energy beside many of their compounds, so one that has been made can seem unstable, most of all where that element is among its competing phases."], "caution": "Some of these results are doubtful; see the notes after them.", "values": {"sites": {"W": {"Vzz_1e21_V_per_m2": -6.88, "asymmetry": 0.08}, "Fe": {"Vzz_1e21_V_per_m2": 0.65, "asymmetry": 0.0, "Vzz_axis": "along c (towards a neighbouring Fe)"}}}, "structure": {"cell": {"a": 5.899, "c": 4.848}, "sites": [["W", "8h", 0.1606, 0.6606, 0], ["Fe", "4a", 0, 0, 0.25]], "relaxed_in": "r²SCAN", "starting_structure": "a calculated one from the Alexandria database"}, "ground_state": {"method": "r²SCAN", "program": "dft", "energy_above_hull_meV_per_atom": 263, "magnetic_order": "none"}, "notes_on_the_results": {"notes": ["By Löwdin's projections, Fe's d orbitals hold 6.88 electrons, and dxy + dx²−y² − (dxz + dyz)/2 − dz² is +0.10, with z along the axis of Vzz. These counts move charge from anions to cations, so they compare only between sites with like neighbours, and to about 0.03 electron. A positive imbalance makes Vzz more positive, but uneven p orbitals, which aren't counted, often outweigh it.", "At W, a coarser mesh of k-points may change the gradient by up to a quarter, or by 0.04 × 10²¹ V/m² where it is small.", "The remaining notes are on the crystal's structure and ground state.", "Another structure of this formula, one built by analogy with a form of W₂Os, in space group P4_2/mnm, lies 123 meV per atom below the crystal."]}, "run_times": {"this_property": ["r²SCAN single point with electric field gradients (6 atoms, 17×17×17 k-mesh): 13 s on 16 vCPUs (Intel Xeon).", "r²SCAN single point with electric field gradients (6 atoms, 13×13×13 k-mesh): 29 s on 4 vCPUs (Intel Xeon).", "r²SCAN single point (6 atoms, 10×10×10 k-mesh): 25 s on 4 vCPUs (Intel Xeon).", "Together these used 7.1 vCPU-minutes."]}}